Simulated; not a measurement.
{"formula": "Mg4TiIn5", "space_group": "P4/mmm", "property": "magnetic ground state among collinear orders", "method": {"name": "r²SCAN", "program": "dft", "known_error": "On metals with no moment on V to Ni or in an f shell in our tests, it told rightly whether a magnet has a net moment or is an antiferromagnet in 4 of 7, gave moments to 7 of 18 that have no magnetic order, and made weak magnets' moments several times too large. Its competing phases and elements may have used any of our builds. Put on one zero, their energies agreed within 0.13 meV per atom in nine of ten, but about one magnetic run in fifty ended in another state."}, "notes": ["The moments are spins alone, and a site's is that within a sphere whose radius is about 0.4 of its atom's shortest bond.", "r²SCAN can give a metal moments that are too large, or that the real one lacks, and can choose the wrong order."], "caution": "Some of these results are doubtful; see the notes after them.", "values": {"magnetic_order": "antiferromagnetic", "kind_of_order_is_decided_in_this_method": true, "net_moment_μB_per_formula_unit": 0.0, "site_moments_μB": {"Ti": [1.03, -1.03]}, "list_of_orders": [{"order": "spins opposed in none of the Ti–Ti pairs at 3.16 Å, none at 4.47 Å and all at 21.84 Å (0.6 μB on Ti)", "energy_meV_per_magnetic_atom": -5.5}, {"order": "spins opposed in half of the Ti–Ti pairs at 3.16 Å, all at 4.47 Å and none at 21.84 Å", "energy_meV_per_magnetic_atom": -3.3}, {"order": "the ground state's order (spins opposed in half of the Ti–Ti pairs at 3.16 Å, all at 4.47 Å and all at 21.84 Å)", "energy_meV_per_magnetic_atom": -2.9}, {"order": "parallel spins (0.6 μB on Ti)", "energy_meV_per_magnetic_atom": 0}, {"order": "spins opposed in all of the Ti–Ti pairs at 3.16 Å, none at 4.47 Å and all at 21.84 Å (0.8 μB on Ti)", "energy_meV_per_magnetic_atom": 8.0}]}, "structure": {"cell": {"a": 3.146, "c": 22.079}, "sites": [["Mg", "2g", 0, 0, 0.1943], ["Mg", "2g", 0, 0, 0.3986], ["Ti", "1a", 0, 0, 0], ["In", "1d", 0.5, 0.5, 0.5], ["In", "2h", 0.5, 0.5, 0.0933], ["In", "2h", 0.5, 0.5, 0.2967]], "relaxed_in": "r²SCAN", "starting_structure": "a calculated one from the Alexandria database"}, "ground_state": {"method": "r²SCAN", "program": "dft", "energy_above_hull_meV_per_atom": 39}, "notes_on_the_results": {"notes": ["By their coarse meshes of k-points, the list's energies can be several meV off.", "Spins are opposed in half of the Ti–Ti pairs at 3.15 Å and in all at 4.45 Å. The spins form alternating (101) layers, 3.1 Å apart.", "This is the lowest state found from nine collinear starts. The list's distances and energies, per Ti, are from rougher runs with fewer k-points, on the structure relaxed from parallel spins. With the two compared states relaxed and with the full k-points, this state lies 10.0 meV per Ti below parallel spins. The order that is lowest in the list ends 9.6 meV per Ti above this one. The list leaves out further states, from +4.8 up."]}}